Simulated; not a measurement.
{"formula": "TaFeCoZn", "space_group": "F-43m", "property": "relaxed structure and formation energy", "method": {"name": "r²SCAN", "program": "dft", "known_error": "On magnetic metals in our tests, it missed measured formation enthalpies by 0.08 eV per atom and volumes by 2% on average. Its competing phases and elements may have used any of our builds. Put on one zero, their energies agreed within 0.13 meV per atom in nine of ten, but about one magnetic run in fifty ended in another state."}, "notes": ["A learned potential took the relaxation's first steps, and DFT finished it. No distortion of lower symmetry was looked for, except any that an order of spins or orbitals brings, so the crystal may be unstable against one.", "The values with spin–orbit coupling rest on a further run, with no atom moved and the spins started along c. All the others leave it out.", "The hull is built from a list of measured and predicted phases of these elements, in the same method. Most of those were relaxed by a learned potential and then loosely by DFT, which in a few left the potential's cell as it was.", "In our tests the cohesive energies of 22 transition metals missed by 0.4 eV per atom on average, and a compound carries its elements' errors in proportion.", "The states at the Fermi level are averaged over about 0.1 eV.", "Our list of phases has no other structure of this formula, so none was compared.", "r²SCAN puts the magnetic metals Cr, Fe and Co too low in energy beside many of their compounds, so one that has been made can seem unstable, most of all where that element is among its competing phases. In our tests, the formation energies of CoSb, Co₂P, Zr₂Co, HfCo₂, FeGe, FeSi and Cr₃Si lay about 0.1 to 0.2 eV per atom above measured ones, but those of Pt's alloys with Cr or Fe (CrPt₃, FePt, FePt₃ and Fe₃Pt) lay about as far below.", "r²SCAN can give a metal moments that are too large, or that the real one lacks, and can choose the wrong order."], "caution": "Some of these results are doubtful; see the notes after them.", "structure": {"cell": {"a": 5.935}, "sites": [["Ta", "4a", 0, 0, 0], ["Fe", "4c", 0.25, 0.25, 0.25], ["Co", "4d", 0.75, 0.75, 0.75], ["Zn", "4b", 0.5, 0.5, 0.5]], "relaxed_in": "r²SCAN", "before_relaxation": {"source": "a calculated one from the Open Quantum Materials Database", "space_group": "F-43m", "cell": {"a": 5.892}, "sites": [["Ta", "4a", 0, 0, 0], ["Fe", "4c", 0.25, 0.25, 0.25], ["Co", "4d", 0.75, 0.75, 0.75], ["Zn", "4b", 0.5, 0.5, 0.5]]}}, "values": {"formation_energy_eV_per_atom": -0.083, "energy_above_hull_meV_per_atom": 102, "cohesive_energy_eV_per_atom": 4.79, "band_gap_eV": 0.0, "states_at_fermi_level_per_eV_per_atom": 0.43, "unenhanced_sommerfeld_coefficient_mJ_per_K2_per_mol_of_atoms": 1.01, "density_g_per_cm3": 11.47, "volume_Å3_per_atom": 13.06, "magnetic_order": "antiferromagnetic", "kind_of_order_is_decided_in_this_method": true, "net_moment_μB_per_formula_unit": 0.0, "formation_energy_with_spin_orbit_eV_per_atom": -0.086, "band_gap_with_spin_orbit_eV": 0.0, "states_at_fermi_level_with_spin_orbit_per_eV_per_atom": 0.42, "dimensions_of_bonding": 3, "is_polar": false, "nearest_neighbours_Å": {"Fe–Zn": 2.57, "Ta–Co": 2.57, "Ta–Fe": 2.57}, "neighbours": {"Ta": "4 Fe at 2.57 Å, 4 Co at 2.57 Å and 6 Zn at 2.97 Å", "Fe": "4 Ta at 2.57 Å, 4 Zn at 2.57 Å and 6 Co at 2.97 Å", "Co": "4 Ta at 2.57 Å, 4 Zn at 2.57 Å and 6 Fe at 2.97 Å", "Zn": "4 Fe at 2.57 Å, 4 Co at 2.57 Å and 6 Ta at 2.97 Å"}, "lowest_mixture_of_other_formulas": [{"formula": "Ta6Zn7", "space_group": "R-3m", "share_of_atoms": 0.464, "formation_energy_eV_per_atom": -0.154, "structure_is_from": "the Materials Project"}, {"formula": "FeCo", "space_group": "Pm-3m", "share_of_atoms": 0.339, "formation_energy_eV_per_atom": -0.219, "structure_is_from": "the Materials Project"}, {"formula": "Fe9Co7", "space_group": "Pm-3m", "share_of_atoms": 0.143, "formation_energy_eV_per_atom": -0.205, "structure_is_from": "the Materials Project"}, {"formula": "Ta2Co", "space_group": "I4/mcm", "share_of_atoms": 0.054, "formation_energy_eV_per_atom": -0.18, "structure_is_from": "the Materials Project"}], "energy_above_that_mixture_meV_per_atom": 102}, "notes_on_the_results": {"notes": ["The formation energy is relative to bcc Ta, ferromagnetic bcc Fe, ferromagnetic fcc Co (lower in r²SCAN than its usual form) and hcp Zn.", "In its magnetic order, a distortion strains the crystal by up to 2.0%, which is averaged out in the structure that is given."]}, "run_times": {"relaxation_and_ground_state": ["The learned potential PET-OMat, first guess at the structure, which DFT may not use (4 atoms): 7 s on 4 vCPUs (AMD EPYC).", "r²SCAN single point, 3 runs (4 atoms, spin-polarised): from 14 s (9×9×9 k-mesh, light settings) to 35 s (6×6×6 k-mesh) on 4 vCPUs (AMD EPYC), summing to 64 s.", "r²SCAN relaxation, 2 runs (4 atoms, 9×9×9 k-mesh, spin-polarised): 14 s (4 steps) and 16 s (5 steps) on 4 vCPUs (AMD EPYC).", "r²SCAN relaxation, 3 runs (spin-polarised, 5 steps): from 16 s (8 atoms, 392 k-points) to 27 s (16 atoms, 200 k-points) on 16 vCPUs (AMD EPYC), summing to 60 s.", "r²SCAN single point, 13 runs: from 6 s (4 atoms, 1,024 k-points, light settings) to 59 s (8 atoms, 864 k-points, spin-polarised) on 4 vCPUs (AMD EPYC), summing to 5.2 min.", "r²SCAN single point, 4 runs (16 atoms, spin-polarised): from 10 s to 24 s (both of those: 256 k-points, light settings) on 16 vCPUs (AMD EPYC), summing to 74 s.", "r²SCAN single point with band energies (8 atoms, 864 k-points, bands at 207 k-points, spin-polarised): 26 s on 16 vCPUs (AMD EPYC).", "r²SCAN single point with density of states (8 atoms, 245 k-points, 1,960-point k-mesh for the density of states, spin-polarised): 17 s on 16 vCPUs (AMD EPYC).", "r²SCAN+SOC single point with density of states (8 atoms, 245 k-points, 1,960-point k-mesh for the density of states): 43 s on 16 vCPUs (AMD EPYC).", "Together these used 86 vCPU-minutes."]}}